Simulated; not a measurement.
{"material": "amorphous Si₄₅N₃₉C₁₆ at 2.666 g/cm³", "nominal_atomic_percent": {"C": 16.0, "N": 39.0, "Si": 45.0}, "how_its_cells_were_made": "Learned potentials (NEPs) cooled 6 melts of about 100 atoms (starting temperature 4000 to 4600 K) at 8.8 to 41 K/ps, at the stated density. Of several coolings of each, the amorphous one of lowest energy was annealed by the learned potential PET-MAD. The amorphous ones were 1 from NEP89 and 5 from the NEP fitted to PBEsol. VASP, in r²SCAN+rVV10 without spin, then relaxed each glass's atoms at 0 K. Springs hindered gas molecules from forming while it was hot. The density is an input. So fast a quench leaves far more dangling bonds than a real film has, and the composition may really crystallise or unmix.", "cell": "Number 5 of 6. One cell's values scatter about the glass's.", "atoms_in_the_cell": {"C": 16, "N": 38, "Si": 44}, "structure": {"method": "A learned potential's quench, last relaxed in r²SCAN+rVV10 by our DFT code.", "cubic_cell_side_angstrom": 10.688, "positions_angstrom": {"C": [[0.08, 6.95, 1.53], [9.98, 1.85, 6.8], [5.09, 1.62, 9.48], [7.4, 7.24, 1.32], [10.49, 3.86, 2.96], [5.53, 6.05, 3.72], [3.23, 8.39, 8.19], [2.27, 2.92, 8.02], [3.02, 5.07, 3.18], [2.53, 9.07, 2.07], [0.59, 5.8, 4.66], [4.64, 1.75, 6.55], [2.18, 0.34, 10.02], [6.28, 9.27, 3.37], [3.49, 3.44, 0.02], [0.63, 2.85, 0.17]], "N": [[4.64, 8.4, 5.44], [4.12, 0.32, 4.25], [1.72, 5.55, 9.94], [9.45, 6.83, 6.77], [7.06, 8.15, 4.22], [5.07, 4.34, 8.24], [2.18, 4.86, 1.93], [4.7, 9.54, 10.6], [0.08, 0.86, 3.83], [2.31, 2.17, 2.65], [9.75, 6.82, 9.79], [9.08, 1.79, 1.69], [7.71, 2.54, 10.05], [10.49, 4.59, 8.2], [8.91, 4.69, 0.68], [1.43, 3.09, 5.17], [5.46, 9.79, 7.88], [1.22, 8.45, 10.28], [8.69, 9.89, 2.78], [6.18, 4.68, 10.68], [0.14, 10.42, 1.19], [6.58, 6.33, 6.5], [3.49, 8.32, 2.91], [3.72, 4.52, 5.65], [5.72, 7.08, 9.3], [7.12, 0.89, 4.95], [1.6, 0.52, 6.06], [4.97, 2.7, 3.72], [0.62, 8.74, 5.15], [9.09, 10.21, 5.52], [7.46, 1.09, 7.65], [7.1, 10.67, 0.63], [7.83, 5.26, 8.67], [8.47, 5.96, 4.14], [4.38, 0.73, 1.51], [9.54, 0.84, 9.75], [4.24, 6.33, 0.96], [8.81, 4.3, 5.9]], "Si": [[7.76, 4.24, 10.16], [1.11, 4.01, 9.2], [0.68, 5.61, 2.7], [3.03, 5.24, 0.35], [4.11, 9.24, 6.86], [4.56, 4.39, 4.04], [4.85, 8.65, 9.11], [3.14, 1.89, 9.43], [9.7, 4.7, 4.43], [3.31, 10.15, 0.86], [2.13, 4.67, 4.88], [9.41, 3.49, 7.31], [4.53, 9.27, 3.91], [0.04, 7.3, 5.59], [5.76, 0.84, 7.89], [7.25, 6.69, 3.17], [0.17, 10.37, 5.21], [0.41, 0.88, 10.55], [5.14, 3.51, 9.85], [9.42, 5.99, 8.35], [9.84, 3.33, 1.33], [0.92, 8.82, 1.35], [2.15, 3.11, 1.23], [1.08, 2.09, 6.6], [0.89, 2.39, 3.7], [7.33, 9.32, 1.8], [5.47, 0.39, 0.19], [3.97, 3.51, 7.09], [7.8, 10.03, 4.29], [0.67, 6.86, 10.38], [8.19, 5.93, 5.91], [3.31, 0.44, 5.93], [4.03, 6.65, 2.7], [3.89, 1.54, 2.91], [5.86, 6.4, 0.24], [9.1, 6.47, 0.72], [9.86, 0.39, 2.44], [5.53, 1.53, 4.93], [8.65, 1.9, 8.63], [8.3, 1.2, 0.28], [2.17, 9.32, 9.2], [6.2, 5.77, 8.16], [5.81, 7.2, 5.2], [8.43, 0.92, 6.23]]}}, "density": {"method": "It's an input.", "g_per_cm3": 2.67}, "pressure": {"method": "The static pressure at that density, in r²SCAN+rVV10 by our DFT code.", "known_error": "It was within 1.5 GPa of VASP's in 19 films. It depends on the quench, and isn't a prediction of a deposited film's stress.", "gpa": -7.2}, "thermal_conductivity": {"method": "Calculated by the harmonic theory of Allen and Feldman, in r²SCAN+rVV10 without spin, by our plane-wave PAW DFT code. That relaxed the cell's atoms again at its volume, to 0.003 eV/Å, and found its force constants by perturbation theory, at 500 eV and the k-point (¼, ¼, ¼). They were interpolated to 4×4×4 wavevectors, with the long-ranged forces of the Born charges. A mode's diffusivity sums its couplings to the others by the heat flux, and we gave that sum's delta function a Gaussian's standard deviation of 1.9 meV, which is four spacings of the lower half of the modes. The modes have Bose–Einstein statistics, and the structure is frozen at every temperature. Anharmonicity, the long free paths of sound waves, any electrons' heat and a film's interfaces are left out.", "known_error": "It failed its check, and can read far too low. For 17 films of silicon nitride, silicon and carbon at room temperature, it gave a median 0.7 of the measured value, and 0.4 to 1.0 for eight in ten. It told them apart no better than one constant does. Hydrogenated silicon came out at a third of the measured value, and a bulk diamond-like carbon at under a tenth. Three carbon films read 0.8 to 1.5 at room temperature, and 0.4 to 0.9 at 100 K.", "cautions": ["Some of these results are doubtful; see the notes after them."], "at_300_k_w_per_m_k": 1.23, "along_x_y_and_z_at_300_k_w_per_m_k": [1.27, 1.14, 1.27], "by_temperature_w_per_m_k": {"100 K": 0.457, "150 K": 0.736, "200 K": 0.95, "250 K": 1.11, "300 K": 1.23, "400 K": 1.39, "500 K": 1.48, "600 K": 1.54}, "notes_on_the_results": {"cautions": ["In this cell, halving or doubling the Gaussian changes the value at 100 K by 20%."]}}, "dielectric_response": {"method": "Perturbation theory in r²SCAN+rVV10 by our DFT code, on a shifted 2×2×2 mesh, with the ions' part from the harmonic modes at Γ. One soft mode can dominate that part in a cell.", "known_error": "These weren't checked against measurements, and defect levels in a quenched cell's gap can inflate them. In 16 cells the electronic constant was a median 7% above that of a method in VASP, and the static one 11%.", "electronic_dielectric_constant": 4.87, "static_dielectric_constant": 8.67, "mean_born_charges_e": {"C": -2.18, "N": -2.57, "Si": 3.01}}, "run_times": ["r²SCAN+rVV10 relaxation, perturbation theory with a field and Allen–Feldman sums in our DFT code (98 atoms): 534 s on 16 vCPUs (AMD EPYC)."]}